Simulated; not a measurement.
{"formula": "CuMnSbS4", "space_group": "Imma", "property": "phonon spectrum", "method": {"name": "harmonic phonons by finite displacements in r²SCAN", "program": "The DFT code for the forces and phonopy 4.13 for the interpolation, with our own scripts for the force constants and sums", "known_error": "In our tests on crystals that r²SCAN makes magnetic metals, the highest optical frequency at Γ, without any longitudinal shift, was typically 4% from the measured one and at worst 19% (12 crystals), but it gave a stable ferromagnet (hcp Co) a large imaginary mode in two programs."}, "notes": ["The force constants are from frozen waves at 5 distinct wavevectors, on a superlattice that is at least 14 Å across.", "The electrons are smeared by 0.15 eV, which weakens any anomaly that comes from the Fermi surface.", "The sums over the modes are given whether or not the crystal survives to each temperature, and leave out anharmonicity, thermal expansion, the electrons' part and the spins' part.", "The k-points can move a metal's low modes far: in our tests a denser mesh raised one by half in one metal, and made a large imaginary one real in another.", "An instability that the Fermi surface causes between the calculated wavevectors could be missed, as could a weak one to a uniform strain.", "The Debye temperature is that of a Debye spectrum with the same mean frequency, and can lie far from the usual one, which rests on the sound waves.", "The dispersion's lines are in the reciprocal axes of the conventional cell, and run from Γ up to the wave that doubles the primitive cell. A point with * is interpolated, which is least sure for the lowest branches, and can make a real mode imaginary.", "Wavevectors q are in the reciprocal axes of the conventional cell.", "The values leave out spin–orbit coupling.", "The remaining notes are on the crystal's structure and ground state.", "Without a U, r²SCAN can turn an insulating sulfide or selenide with moments into a metal, as r²SCAN did GaV₄S₈ in our tests, though most such metals had no gap in HSE06 either.", "r²SCAN can give a metal moments that are too large, or that the real one lacks, and can choose the wrong order."], "values": {"has_imaginary_modes": false, "highest_frequency_cm-1": 341, "optical_frequencies_at_gamma_cm-1": [68, 72, 81, 82, 91, 94, 98, 98, 103, 117, 131, 148, 166, 167, 170, 176, 190, 201, 201, 203, 204, 213, 213, 216, 222, 225, 227, 232, 249, 255, 257, 281, 288, 293, 298, 305, 316, 333, 339], "frequencies_at_zone_boundary_cm-1": {"q = (1/2, 0, 1/2)": [46, 48, 67, 71, 77, 89, 91, 91, 100, 102, 103, 128, 140, 149, 157, 158, 170, 178, 179, 181, 182, 189, 189, 201, 205, 207, 209, 213, 227, 230, 239, 241, 248, 253, 284, 291, 298, 300, 306, 313, 333, 341], "q = (0, 1/2, 1/2)": [57, 58, 58, 60, 74, 92, 94, 101, 105, 111, 115, 131, 134, 135, 136, 152, 164, 165, 170, 172, 177, 182, 191, 192, 206, 213, 213, 227, 228, 232, 238, 252, 255, 256, 280, 286, 293, 294, 305, 315, 322, 327], "q = (0, 0, 1)": [62, 68, 76, 76, 81, 92, 96, 97, 102, 106, 110, 118, 122, 131, 134, 150, 155, 170, 178, 182, 182, 192, 192, 199, 204, 207, 212, 219, 228, 228, 250, 255, 256, 258, 283, 283, 291, 298, 312, 317, 319, 331], "q = (1/2, 1/2, 0)": [71, 71, 71, 71, 90, 90, 101, 101, 106, 106, 118, 118, 127, 127, 142, 142, 167, 167, 174, 174, 181, 181, 204, 204, 212, 212, 215, 215, 232, 232, 238, 238, 253, 253, 283, 283, 299, 299, 316, 316, 322, 322]}, "dispersion_cm-1": {"(ζ, 0, 0)": {"ζ = 0": [0, 0, 0, 68, 72, 81, 82, 91, 94, 98, 98, 103, 117, 131, 148, 166, 167, 170, 176, 190, 201, 201, 203, 204, 213, 213, 216, 222, 225, 227, 232, 249, 255, 257, 281, 288, 293, 298, 305, 316, 333, 339], "ζ = 1/2*": [44, 61, 68, 82, 82, 82, 86, 90, 92, 96, 106, 124, 130, 149, 151, 172, 172, 173, 177, 178, 181, 192, 197, 204, 206, 207, 213, 213, 227, 228, 235, 246, 249, 251, 284, 288, 299, 300, 306, 315, 333, 340], "ζ = 1": [62, 68, 76, 76, 81, 92, 96, 97, 102, 106, 110, 118, 122, 131, 134, 150, 155, 170, 178, 182, 182, 192, 192, 199, 204, 207, 212, 219, 228, 228, 250, 255, 256, 258, 283, 283, 291, 298, 312, 317, 319, 331]}, "(0, ζ, 0)": {"ζ = 0": [0, 0, 0, 68, 72, 81, 82, 91, 94, 98, 98, 103, 117, 131, 148, 166, 167, 170, 176, 190, 201, 201, 203, 204, 213, 213, 216, 222, 225, 227, 232, 249, 255, 257, 281, 288, 293, 298, 305, 316, 333, 339], "ζ = 1/2*": [47, 61, 64, 75, 78, 94, 94, 99, 100, 100, 110, 120, 127, 137, 153, 156, 163, 167, 171, 172, 175, 176, 190, 193, 204, 213, 219, 222, 227, 233, 245, 252, 252, 255, 282, 289, 290, 291, 311, 311, 322, 326], "ζ = 1": [62, 68, 76, 76, 81, 92, 96, 97, 102, 106, 110, 118, 122, 131, 134, 150, 155, 170, 178, 182, 182, 192, 192, 199, 204, 207, 212, 219, 228, 228, 250, 255, 256, 258, 283, 283, 291, 298, 312, 317, 319, 331]}, "(0, 0, ζ)": {"ζ = 0": [0, 0, 0, 68, 72, 81, 82, 91, 94, 98, 98, 103, 117, 131, 148, 166, 167, 170, 176, 190, 201, 201, 203, 204, 213, 213, 216, 222, 225, 227, 232, 249, 255, 257, 281, 288, 293, 298, 305, 316, 333, 339], "ζ = 1/2*": [46, 47, 68, 70, 73, 73, 88, 92, 96, 101, 104, 112, 127, 132, 161, 161, 164, 168, 170, 183, 186, 196, 197, 198, 204, 210, 211, 226, 226, 227, 244, 249, 255, 258, 281, 286, 292, 302, 306, 314, 330, 335], "ζ = 1": [62, 68, 76, 76, 81, 92, 96, 97, 102, 106, 110, 118, 122, 131, 134, 150, 155, 170, 178, 182, 182, 192, 192, 199, 204, 207, 212, 219, 228, 228, 250, 255, 256, 258, 283, 283, 291, 298, 312, 317, 319, 331]}}, "density_of_states": {"bin_width_cm-1": 20, "percent_of_modes": [0, 1, 2, 8, 10, 7, 5, 5, 9, 9, 10, 7, 8, 0, 8, 6, 5, 0]}, "mean_frequency_cm-1": 186, "mean_frequency_by_element_cm-1": {"Cu": 118, "Mn": 165, "Sb": 126, "S": 223}, "debye_temperature_of_the_mean_frequency_K": 356, "widest_gap_cm-1": 22, "branch_groups": [{"branches": 34, "range_cm-1": [0, 258], "kinetic_energy_percent": {"S": 50, "Cu": 17, "Sb": 17, "Mn": 16}}, {"branches": 8, "range_cm-1": [280, 341], "kinetic_energy_percent": {"S": 89}}], "zero_point_energy_meV_per_atom": 34.5, "vibrational_free_energy_meV_per_atom": {"50 K": 34, "100 K": 31, "200 K": 13, "298 K": -14, "600 K": -142, "1000 K": -370}, "vibrational_entropy_J_per_K_mol_atoms": {"50 K": 3.0, "100 K": 10.0, "200 K": 22.6, "298 K": 31.5, "600 K": 48.2, "1000 K": 60.8}, "isochoric_heat_capacity_J_per_K_mol_atoms": {"50 K": 6.2, "100 K": 14.4, "200 K": 21.2, "298 K": 23.1, "600 K": 24.5, "1000 K": 24.8}, "isochoric_specific_heat_at_298_K_J_per_g_K": 0.439, "mean_on_site_force_constant_N_per_m": {"Cu": 62, "Mn": 102, "Sb": 147, "S": 103}, "rms_displacement_along_one_axis_at_298_K_Å": {"Cu": 0.116, "Mn": 0.099, "Sb": 0.094, "S": 0.098}, "rms_displacement_along_one_axis_at_0_K_Å": {"Cu": 0.051, "Mn": 0.048, "Sb": 0.038, "S": 0.053}, "rms_displacement_by_axis_at_298_K_Å": {"Cu": {"a": 0.125, "b": 0.107, "c": 0.114}, "Mn": {"a": 0.094, "b": 0.096, "c": 0.105}, "Sb": {"a": 0.1, "b": 0.085, "c": 0.095}, "S": {"a": 0.098, "b": 0.097, "c": 0.1}}}, "structure": {"cell": {"a": 7.172, "b": 7.283, "c": 10.529}, "sites": [["Cu", "4e", 0, 0.25, 0.6414], ["Mn", "4c", 0.25, 0.25, 0.25], ["Sb", "4a", 0, 0, 0], ["S", "8h", 0, 0.0168, 0.2458], ["S", "8i", 0.2398, 0.25, 0.4941]], "relaxed_in": "r²SCAN", "starting_structure": "a calculated one from the Alexandria database"}, "ground_state": {"method": "r²SCAN", "program": "dft", "energy_above_hull_meV_per_atom": 43, "magnetic_order": "ferromagnetic"}, "notes_on_the_results": {"notes": ["The zone's boundary is listed only where a wave doubles the cell. The softest mode there has 49% of its kinetic energy on Sb, 25% on S and 17% on Cu. Sb moves furthest.", "The forces are those of its calculated ferromagnetic order at 0 K."]}, "run_times": {"this_property": ["r²SCAN single point, 65 runs (spin-polarised): from 23 s (14 atoms, 6×6×6 k-mesh) to 2.5 min (28 atoms, 108 k-points) on 16 vCPUs (AMD EPYC), summing to 1.7 h.", "phonopy, phonon spectrum and thermal properties from given force constants (14 atoms): 2 s on 4 vCPUs (AMD EPYC).", "phonopy, phonon density of states from given force constants (14 atoms): 2 s on 4 vCPUs (AMD EPYC).", "phonopy, phonon dispersion from given force constants (14 atoms): 2 s on 4 vCPUs (AMD EPYC).", "Together these used 28 vCPU-hours."]}}